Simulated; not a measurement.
{"title": "Ordered monolayers of R–NH₂ (R = 1H,1H,2H,2H-perfluorodecyl) on bare monoclinic WO₃(001)", "method": "Plane-wave PAW DFT in VASP 6.6.1, at 0 K with no vibrations. rev-vdW-DF2 relaxed the structures, and r²SCAN+rVV10, optB88-vdW and BEEF-vdW are single points on those. The three vdW-DFs use VASP's recommended PAW datasets at 500 eV, and r²SCAN+rVV10 harder ones at 600 eV. The single points have real-space projectors, a dipole correction and on a metal a finer mesh of k-points than the relaxations. Smearing is Gaussian, of 0.15 eV on a metal and otherwise 0.03, and energies are extrapolated to none. At each density, rigid molecules with extended chains were packed from random starts, the learned potential PET-MAD-S with D3 relaxed and varied the best of those, and DFT relaxed the lowest few. The free molecule is the lowest of up to four conformers, with its chain extended. A second search on the potential began from the lowest arrangements of the heads and their protons that it had found with ethyl tails.", "known_errors": "This kind of calculation missed our marks against measured monolayers, each of which was compared at its measured density, or else at the one with the lowest energy per molecule. For 33 layers the change of work function was off by 0.5 to 0.6 eV (69 to 87%, by the functional), mostly too negative, which is about as poor as guessing one value. Only 8 of those were measured from a clean face, and there rev-vdW-DF2 was off by 0.4 eV (56%). The tilts of 22 were off by 23° (109%), mostly too large. The thicknesses of 13 were off by 18%, and the densities of 18 by 19%, both mostly too small. The energies are unchecked. A second, harder search of 55 random layers found a packing over 0.1 eV lower for 3 of them, by up to 0.3 eV (16%). It moved their changes of work function, which depend strongly on the packing, by about 0.14 eV (12%) on average, and by up to 1.6 eV. Finer k-points moved 16 layers' energies by at most 0.02 eV (0.3% on average). The layer is a perfect crystal with at most three molecules in its cell, on a flat face. So small a cell can space the heads unevenly, which overstates a layer's crowding. A real layer has disordered chains, domains and pinholes, and may rebuild the face, as thiolates do on Cu, Ag and Au by binding adatoms. The search started from the stated form of the head, with acidic protons free to move, so another form may be lower. No barrier to forming the layer, or to its falling apart, was calculated. The energies leave out the entropy that a gas loses on binding, and any solvent, so they don't by themselves say which density forms. ", "face": {"name": "bare monoclinic WO₃(001)", "made": "The slab was cut from the bulk crystal, with 4 layers of octahedra, of which the lowest 2 are held. Half of the outer W keep their upright O. Its back is bare and relaxed. It keeps the lattice constants of r²SCAN+rVV10, and was relaxed again in each layer's own cell.", "caveat": "The crystal's relaxed lattice is up to 2.5% from the measured one (Acta Cryst. B 25, 1420), and the slab's W planes lie 3 to 4% further apart than in that relaxed crystal."}, "molecule": {"formula": "C₁₀H₆F₁₇N", "smiles": "NCCC(F)(F)C(F)(F)C(F)(F)C(F)(F)C(F)(F)C(F)(F)C(F)(F)C(F)(F)F", "R": "1H,1H,2H,2H-perfluorodecyl"}, "equation": "R–NH₂ → RNH₂*", "notation": "* marks what is on the face, and a negative energy is downhill from the clean face and the gas. A tilt is from the face's normal, and the thickness runs from the clean face's highest atom to each molecule's highest, both other than H, and is averaged over the cell's molecules. The change of work function is that of the vacuum level over the face, against that under the slab. It leaves out band bending.", "layers": [{"molecules_per_nm²": 3.69, "area_per_molecule_Å²": 27.1, "molecules_in_the_cell": 2, "k_points": "2×2", "energy_of_the_equation_per_molecule_eV": {"rev-vdW-DF2": -2.2, "r²SCAN+rVV10": -2.43, "optB88-vdW": -2.75, "BEEF-vdW": -1.97}, "energy_per_area_in_rev-vdW-DF2_eV_per_nm²": -8.1, "change_of_work_function_eV": {"rev-vdW-DF2": -0.62, "r²SCAN+rVV10": -0.61, "optB88-vdW": -0.62, "BEEF-vdW": -0.57}, "tilt_of_each_tail_degrees": [19, 18], "thickness_Å": 12.9, "gauche_bonds_within_the_cell's_tails": 0, "each_molecule's_bonds_to_the_face_Å": ["N–W 2.37", "N–W 2.34"], "packings_relaxed_with_the_potential": 240, "DFT's_other_packings_above_it_eV_per_molecule": [0.03, 0.07]}, {"molecules_per_nm²": 1.84, "area_per_molecule_Å²": 54.2, "molecules_in_the_cell": 1, "k_points": "2×2", "energy_of_the_equation_per_molecule_eV": {"rev-vdW-DF2": -2.26, "r²SCAN+rVV10": -2.53, "optB88-vdW": -2.8, "BEEF-vdW": -1.87}, "energy_per_area_in_rev-vdW-DF2_eV_per_nm²": -4.2, "change_of_work_function_eV": {"rev-vdW-DF2": -0.51, "r²SCAN+rVV10": -0.51, "optB88-vdW": -0.51, "BEEF-vdW": -0.5}, "tilt_of_each_tail_degrees": [63], "thickness_Å": 7.4, "gauche_bonds_within_the_cell's_tails": 0, "each_molecule's_bonds_to_the_face_Å": ["N–W 2.36"], "packings_relaxed_with_the_potential": 239, "DFT's_other_packings_above_it_eV_per_molecule": [0.0, 0.0]}], "between_the_densities": {"molecules_per_nm²_with_the_lowest_energy_per_molecule": {"rev-vdW-DF2": 1.84, "r²SCAN+rVV10": 1.84, "optB88-vdW": 1.84, "BEEF-vdW": 3.69}, "one_density_is_within_0.05_eV_of_the_lowest_in_every_method": false, "energy_of_each_added_molecule_eV": {"from 1.84 to 3.69 per nm²": {"rev-vdW-DF2": -2.1, "r²SCAN+rVV10": -2.3, "optB88-vdW": -2.7, "BEEF-vdW": -2.1}}, "note": "An added molecule's energy is a small difference between two layers, which magnifies their errors several times."}, "structure_of_one_layer": {"molecules_per_nm²": 3.69, "cell_Å": [[5.187, 5.208, 0.0], [-5.229, 5.208, 0.0], [0.0, 0.0, 48.0]], "atoms_Å": ["O -0.80 6.32 1.00 held", "O -1.10 1.44 1.01 held", "O 2.88 4.85 2.70 held", "O -2.56 7.49 2.78 held", "O -4.86 5.13 2.78 held", "W 4.05 6.33 2.66 held", "W -1.08 6.26 2.66 held", "O -2.29 4.81 2.75 held", "O 0.05 7.77 3.19 held", "W -3.74 3.76 3.41 held", "W 1.56 3.66 3.41 held", "O 0.37 5.11 3.17 held", "O 2.63 7.51 3.17 held", "O 0.11 2.53 3.24 held", "O 4.07 5.95 4.96 held", "O -1.42 6.23 4.98 held", "O 1.92 3.69 5.10 held", "O -3.69 4.07 5.10 held", "O 0.40 7.39 6.67 held", "O -2.21 2.54 6.73 held", "O 0.05 4.71 6.72 held", "W -1.01 6.20 6.66 held", "W -1.07 1.10 6.66 held", "O 0.46 2.13 6.73 held", "O 2.63 5.15 7.22 held", "W 1.60 3.62 7.29 held", "W -3.71 3.69 7.29 held", "O -0.02 9.96 7.22 held", "O -2.19 7.70 7.23 held", "O -2.53 5.11 7.28 held", "O -0.68 6.24 8.86 held", "O -0.98 1.37 8.87 held", "O 1.51 8.44 9.00", "O 1.19 3.58 9.01", "O 3.12 4.64 10.52", "O -2.57 7.25 10.60", "O -4.63 5.11 10.61", "W 4.23 6.13 10.59", "W -1.04 6.19 10.59", "O -2.03 4.60 10.63", "O 0.03 7.74 11.12", "W 1.61 8.74 11.15", "W 1.57 3.59 11.15", "O 0.55 5.14 11.14", "O 2.68 7.22 11.13", "O 0.09 2.47 11.21", "O 4.23 5.73 12.73", "O -1.36 6.12 12.75", "O 2.07 3.55 12.86", "O -3.54 3.93 12.88", "O 0.60 7.21 14.42", "O -1.96 2.45 14.47", "O 0.18 4.54 14.45", "W -0.87 6.06 14.47", "W 4.29 6.13 14.46", "O 0.69 1.93 14.50", "O 2.75 5.08 15.03", "W 1.76 3.47 15.03", "W 1.66 8.74 15.03", "O 0.12 9.80 15.06", "O -1.94 7.61 15.09", "O -2.38 5.02 15.11", "O 1.71 8.23 16.71", "O 1.27 3.45 16.72", "N -0.34 6.02 16.77", "C -1.43 5.90 17.77", "C -0.89 5.66 19.18", "C -1.98 5.14 20.10", "F -2.46 3.93 19.62", "F -3.05 6.01 20.10", "C -1.49 4.91 21.57", "F -0.51 3.95 21.51", "F -0.94 6.08 22.00", "C -2.59 4.45 22.59", "F -3.57 5.40 22.64", "F -3.12 3.28 22.14", "C -2.06 4.23 24.06", "F -1.11 3.25 24.05", "F -1.50 5.40 24.48", "C -3.17 3.82 25.10", "F -3.83 2.73 24.63", "F -4.06 4.86 25.22", "C -2.60 3.47 26.52", "F -1.67 4.39 26.89", "F -2.00 2.25 26.44", "C -3.68 3.40 27.66", "F -4.20 4.64 27.87", "F -4.68 2.56 27.26", "C -3.15 2.89 29.04", "F -2.16 3.68 29.49", "F -4.18 2.92 29.92", "F -2.70 1.62 28.96", "H 0.29 5.21 16.88", "H 0.24 6.85 16.97", "H -2.07 5.05 17.47", "H -2.05 6.81 17.73", "H -0.08 4.90 19.16", "H -0.47 6.58 19.62", "N -6.13 6.58 16.76", "C -6.12 5.45 17.72", "C -6.48 5.92 19.13", "C -6.73 4.75 20.06", "F -5.60 3.96 20.15", "F -7.73 3.94 19.55", "C -7.17 5.22 21.48", "F -6.29 6.18 21.90", "F -8.40 5.80 21.34", "C -7.24 4.10 22.58", "F -8.05 3.10 22.13", "F -5.98 3.62 22.75", "C -7.79 4.58 23.97", "F -6.98 5.59 24.43", "F -9.05 5.07 23.79", "C -7.84 3.46 25.07", "F -6.63 2.84 25.12", "F -8.79 2.55 24.70", "C -8.17 3.99 26.51", "F -9.20 4.87 26.45", "F -7.06 4.63 26.99", "C -8.55 2.84 27.51", "F -9.78 2.36 27.18", "F -7.63 1.84 27.41", "C -8.62 3.27 29.01", "F -9.47 4.30 29.18", "F -9.07 2.22 29.73", "F -7.40 3.62 29.48", "H -5.35 7.23 16.96", "H -7.00 7.13 16.90", "H -5.13 4.98 17.70", "H -6.85 4.71 17.37", "H -5.67 6.54 19.56", "H -7.40 6.53 19.11"]}, "run_times": ["rev-vdW-DF2 relaxation of a molecule in VASP, with the learned potential PET-MAD-S choosing the steps, 2 runs (34 atoms): 573 to 950 s each on 32 vCPUs (AMD EPYC, Intel Xeon).", "single points of a molecule in VASP, in rev-vdW-DF2, optB88-vdW, BEEF-vdW (34 atoms): 1,063 s on 32 vCPUs (AMD EPYC).", "single points of a molecule in VASP, in r²SCAN+rVV10 (34 atoms): 461 s on 32 vCPUs (AMD EPYC).", "search over packings with the learned potential PET-MAD-S and D3, 6 runs (84 to 132 atoms): 439 to 1,122 s each on 32 vCPUs (AMD EPYC, Intel Xeon).", "rev-vdW-DF2 relaxation in VASP, with the learned potential PET-MAD-S choosing the steps, 9 runs (64 to 132 atoms): 1,075 to 6,473 s each on 32 vCPUs (AMD EPYC, Intel Xeon).", "single points in VASP, in rev-vdW-DF2, optB88-vdW, BEEF-vdW, 3 runs (64 to 132 atoms): 596 to 1,168 s each on 32 vCPUs (AMD EPYC).", "single points in VASP, in r²SCAN+rVV10, 3 runs (64 to 132 atoms): 817 to 2,389 s each on 32 vCPUs (AMD EPYC, Intel Xeon).", "single points in VASP, in rev-vdW-DF2, with spin, 2 runs (98 to 132 atoms): 622 to 889 s each on 32 vCPUs (AMD EPYC).", "search over packings with the learned potential PET-MAD-S and D3, 6 runs (74 to 98 atoms): 477 to 801 s each on 16 vCPUs (AMD EPYC, Intel Xeon)."]}